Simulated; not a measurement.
{"formula": "Bi2Si3O9", "space_group": "P6_3/m", "property": "Raman spectrum", "method": {"name": "harmonic modes at Γ, from force constants, Born charges and Raman tensors by perturbation theory in r²SCAN, with Placzek's formula for a powder's areas at 532 nm and 300 K, off resonance", "program": "The DFT code, with our own scripts for the modes, their symmetries and their areas", "known_error": "In our tests on 40 insulators, half of 110 measured Raman lines were met within 1.4%, and nine in ten within 7%; the line of largest area was the one that is measured strongest in 8 of 10 crystals (whose spectra we took from memory), and no efficiency was set against a measured one."}, "notes": ["Strongest means of largest area. Widths aren't calculated, and a narrow line may stand taller.", "The vibrations are calculated without spin–orbit coupling, which can shift them with such heavy atoms.", "The remaining notes are on the crystal's structure and ground state.", "With spin–orbit coupling a gap in r²SCAN is usually too narrow, so it needn't be nearer the real one than the gap without."], "values": {"lines_allowed_by_symmetry": 22, "strongest_line_cm-1": 209, "strongest_line_percent_of_area": 34, "strongest_line_efficiency_1e-9_per_cm_per_sr": 230, "total_efficiency_1e-9_per_cm_per_sr": 670, "lines": [{"frequency_cm-1": 90, "symmetry": "E2g", "area_percent_of_strongest": 21, "kinetic_energy_and_motion": "Bi 72%, O 18%"}, {"frequency_cm-1": 93, "symmetry": "E1g", "area_percent_of_strongest": 35, "kinetic_energy_and_motion": "Bi 77%, O 23%"}, {"frequency_cm-1": 112, "symmetry": "Ag", "area_percent_of_strongest": 56, "kinetic_energy_and_motion": "Bi 90%"}, {"frequency_cm-1": 115, "symmetry": "E1g", "area_percent_of_strongest": 3, "kinetic_energy_and_motion": "O 74%, Bi 15%; turns Si₃O₉ groups"}, {"frequency_cm-1": 175, "symmetry": "E2g", "area_percent_of_strongest": "<1", "kinetic_energy_and_motion": "O 47%, Si 28%, Bi 24%; shifts Si₃O₉ groups"}, {"frequency_cm-1": 201, "symmetry": "E1g", "area_percent_of_strongest": 2, "kinetic_energy_and_motion": "O 91%; bends Si₃O₉ groups"}, {"frequency_cm-1": 209, "symmetry": "Ag", "area_percent_of_strongest": 100, "kinetic_energy_and_motion": "O 60%, Si 31%; turns Si₃O₉ groups"}, {"frequency_cm-1": 278, "symmetry": "E2g", "area_percent_of_strongest": 1, "kinetic_energy_and_motion": "O 85%; bends Si₃O₉ groups"}, {"frequency_cm-1": 314, "symmetry": "Ag", "area_percent_of_strongest": 12, "kinetic_energy_and_motion": "O 86%; bends Si₃O₉ groups"}, {"frequency_cm-1": 373, "symmetry": "E1g", "area_percent_of_strongest": "<1", "kinetic_energy_and_motion": "O 90%; bends Si₃O₉ groups"}, {"frequency_cm-1": 375, "symmetry": "E2g", "area_percent_of_strongest": 4, "kinetic_energy_and_motion": "O 87%; bends Si₃O₉ groups"}, {"frequency_cm-1": 427, "symmetry": "E2g", "area_percent_of_strongest": 8, "kinetic_energy_and_motion": "O 67%, Si 31%; bends Si₃O₉ groups"}, {"frequency_cm-1": 468, "symmetry": "Ag", "area_percent_of_strongest": 27, "kinetic_energy_and_motion": "O 66%, Si 34%; bends Si₃O₉ groups"}, {"frequency_cm-1": 482, "symmetry": "E1g", "area_percent_of_strongest": 4, "kinetic_energy_and_motion": "O 60%, Si 37%; bends Si₃O₉ groups"}, {"frequency_cm-1": 558, "symmetry": "Ag", "area_percent_of_strongest": 7, "kinetic_energy_and_motion": "O 82%, Si 17%; bends Si₃O₉ groups"}, {"frequency_cm-1": 626, "symmetry": "Ag", "area_percent_of_strongest": "<1", "kinetic_energy_and_motion": "O 53%, Si 46%; stretches Si–O symmetrically"}, {"frequency_cm-1": 750, "symmetry": "E2g", "area_percent_of_strongest": 1, "kinetic_energy_and_motion": "Si 59%, O 41%; stretches Si–O"}, {"frequency_cm-1": 924, "symmetry": "E2g", "area_percent_of_strongest": 4, "kinetic_energy_and_motion": "O 71%, Si 29%; stretches Si–O symmetrically"}, {"frequency_cm-1": 951, "symmetry": "E1g", "area_percent_of_strongest": 2, "kinetic_energy_and_motion": "O 62%, Si 38%; stretches Si–O antisymmetrically"}, {"frequency_cm-1": 972, "symmetry": "Ag", "area_percent_of_strongest": "<1", "kinetic_energy_and_motion": "O 76%, Si 24%; stretches Si–O antisymmetrically"}, {"frequency_cm-1": 1013, "symmetry": "Ag", "area_percent_of_strongest": "<1", "kinetic_energy_and_motion": "O 71%, Si 29%; stretches Si–O"}, {"frequency_cm-1": 1027, "symmetry": "E2g", "area_percent_of_strongest": "<1", "kinetic_energy_and_motion": "O 85%, Si 15%; stretches Si–O"}], "optical_modes_by_where_symmetry_allows_them": {"Raman": "8Ag + 6E1g + 8E2g", "infrared": "5Au + 7E1u", "neither Raman nor infrared": "6Bg + 8Bu + 6E2u"}, "mean_electronic_permittivity": 3.39}, "structure": {"cell": {"a": 6.844, "c": 9.51}, "sites": [["Bi", "4f", "1/3", "2/3", 0.0252], ["Si", "6h", 0.2793, 0.0653, 0.25], ["O", "6h", 0.0565, 0.8102, 0.25], ["O", "12i", 0.0787, 0.6632, 0.6086]], "relaxed_in": "r²SCAN", "starting_structure": "a calculated one from the Materials Project"}, "ground_state": {"method": "r²SCAN", "program": "dft", "energy_above_hull_meV_per_atom": 3, "magnetic_order": "none"}, "notes_on_the_results": {"notes": ["A separate calculation of its harmonic spectrum, by frozen waves, found no imaginary mode at its own wavevectors.", "The remaining notes are on the crystal's structure and ground state.", "Without spin–orbit coupling, a wide gap in r²SCAN of an oxide of Bi is typically within about 10% of the measured edge of absorption."]}, "run_times": {"this_property": ["r²SCAN DFPT Γ-point phonons, permittivity and Born charges with their ground state (28 atoms, 48 k-points, 48-point k-mesh for the density and further k-points of its own for the field's response): 85 s on 16 vCPUs (Intel Xeon).", "r²SCAN DFPT Raman tensors and χ⁽²⁾ with their ground state (28 atoms, 18 k-points, 48-point k-mesh for the density and further k-points of its own for the field's response): 61 s on 16 vCPUs (Intel Xeon).", "Together these used 39 vCPU-minutes."]}}